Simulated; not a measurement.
{"formula": "C4H4O5N", "space_group": "P-1", "property": "relaxed structure and formation energy", "method": {"name": "r²SCAN+rVV10", "program": "dft", "known_error": "On molecular and organic crystals with hydrogen in our tests, none with a Hubbard U, it put 14 formation energies 0.1 eV per atom below their measured enthalpies, and made volumes 5% too small, on average. Its competing phases and elements may have used any of our builds. Put on one zero, their energies agreed within 0.13 meV per atom in nine of ten, but about one magnetic run in fifty ended in another state."}, "notes": ["A learned potential took the relaxation's first steps, and DFT finished it. No distortion of lower symmetry was looked for, except any that an order of spins or orbitals brings, so the crystal may be unstable against one.", "The hull is built from a list of measured and predicted phases of these elements, in the same method. Most of those were relaxed by a learned potential and then loosely by DFT, which in a few left the potential's cell as it was.", "The formation energy leaves out zero-point energy, which matters with so much hydrogen.", "The cohesive energy is relative to free atoms, and not to free molecules.", "An organic compound can lie far above the hull and still keep, since its bonds change only over high barriers.", "A label such as C1 counts that element's sites, in the structure's order.", "The formation energy is relative to graphite, H₂ molecules, O₂ molecules and N₂ molecules.", "Our list of phases has no other structure of this formula, so none was compared.", "In a crystal of molecules, the gap in r²SCAN+rVV10 was typically 35 to 45% narrower than by G₀W₀ in our tests."], "values": {"formation_energy_eV_per_atom": -0.782, "energy_above_hull_meV_per_atom": 157, "cohesive_energy_eV_per_atom": 5.01, "band_gap_eV": 2.89, "gap_is_direct": false, "least_direct_gap_eV": 2.9, "density_g_per_cm3": 1.9, "volume_Å3_per_atom": 9.11, "magnetic_order": "none", "dimensions_of_bonding": 0, "is_polar": false, "nearest_neighbours_Å": {"H–O": 0.98, "C–O": 1.21, "C–N": 1.33}, "neighbours": {"C1 and C3": "1 N at 1.33 Å and 2 C at 1.40 to 1.51 Å", "C2 and C4": "2 O at 1.21 to 1.31 Å (126 to 127° apart) and 1 C at 1.50 to 1.51 Å", "H1": "2 O at 1.09 and 1.36 Å (173° apart)", "H2": "1 O at 0.98 Å, facing 1 O at 1.76 Å (O–H···O 176°)", "H3": "1 O at 0.99 Å, facing 1 O at 1.69 Å (O–H···O 161°)", "H4": "1 O at 0.98 Å, facing 1 N at 1.89 Å (O–H···N 161°)", "O1 and O3": "1 C at 1.21 to 1.23 Å", "O2 and O5": "1 H at 0.99 to 1.09 Å and 1 C at 1.29 to 1.31 Å", "O4": "3 H (2 at 0.98 and 1 at 1.36 Å)", "N": "2 C at 1.33 Å (118° apart)"}, "lowest_mixture_of_other_formulas": [{"formula": "NH4HCO3", "space_group": "Pccn", "share_of_atoms": 0.536, "formation_energy_eV_per_atom": -0.965, "structure_is_from": "the Materials Project"}, {"formula": "CO2", "space_group": "Pa-3", "share_of_atoms": 0.268, "formation_energy_eV_per_atom": -1.384, "structure_is_from": "the Materials Project"}, {"formula": "C", "share_of_atoms": 0.125}, {"formula": "C3H3O3N3", "space_group": "C2/c", "share_of_atoms": 0.071, "formation_energy_eV_per_atom": -0.711, "structure_is_from": "the Materials Project"}], "energy_above_that_mixture_meV_per_atom": 157}, "measured": ["Measured at 293 K: a = 5.495 Å, b = 6.441 Å, c = 8.767 Å, α = 99.39°, β = 107.56° and γ = 105.17° (Vishweshwar et al., The Journal of Physical Chemistry A, 2004; COD 1506836). The relaxed volume is 7.4% smaller. In the measured cell, the relaxed fractional coordinates put every atom within 0.14 Å of its measured place.", "Measured: volume 9.84 Å³/atom (293 K, diffraction)."], "structure": {"cell": {"a": 5.326, "b": 6.25, "c": 8.6, "alpha": 97.36, "beta": 107.52, "gamma": 106.1}, "sites": [["C", "2i", 0.0212, 0.3128, 0.4186], ["C", "2i", 0.038, 0.0983, 0.3288], ["C", "2i", 0.1761, 0.5901, 0.6588], ["C", "2i", 0.3515, 0.6684, 0.843], ["H", "2i", 0.2745, 0.8978, 0.3407], ["H", "2i", 0.2818, 0.6728, 0.1575], ["H", "2i", 0.2821, 0.1698, 0.0029], ["H", "2i", 0.5041, 0.7032, 0.3348], ["O", "2i", 0.149, 0.012, 0.8042], ["O", "2i", 0.2543, 0.0486, 0.407], ["O", "2i", 0.246, 0.614, 0.9453], ["O", "2i", 0.3155, 0.7053, 0.2776], ["O", "2i", 0.3843, 0.2205, 0.1259], ["N", "2i", 0.1958, 0.4046, 0.5759]], "relaxed_in": "r²SCAN+rVV10", "before_relaxation": {"source": "a measured one from the Crystallography Open Database", "space_group": "P-1", "cell": {"a": 5.495, "b": 6.441, "c": 8.767, "alpha": 99.39, "beta": 107.56, "gamma": 105.17}, "sites": [["C", "2i", 0.0224, 0.3153, 0.4182], ["C", "2i", 0.0408, 0.1038, 0.3277], ["C", "2i", 0.166, 0.5886, 0.6587], ["C", "2i", 0.3393, 0.6689, 0.841], ["H", "2i", 0.2658, 0.9091, 0.3441], ["H", "2i", 0.279, 0.6699, 0.1624], ["H", "2i", 0.3042, 0.1676, 0.0104], ["H", "2i", 0.4964, 0.7105, 0.3336], ["O", "2i", 0.1289, 0.0027, 0.8063], ["O", "2i", 0.2454, 0.0527, 0.409], ["O", "2i", 0.2478, 0.6188, 0.943], ["O", "2i", 0.3171, 0.7106, 0.2797], ["O", "2i", 0.4099, 0.2204, 0.1302], ["N", "2i", 0.1875, 0.4056, 0.5761]]}}, "notes_on_the_results": {"notes": ["Its volume ends 7% smaller than in the measured structure from which it began. The calculation leaves out thermal and zero-point expansion.", "The strongest bonds, judged by their lengths, form separate C₈H₈O₁₀N₂ groups, and the shortest contact between those is H–O at 1.69 Å. Between atoms other than H it is O–O at 2.65 Å.", "No moments survive from a start with parallel spins.", "The band gap is indirect, from the zone-boundary point k = (0, 0, 0.5) to Γ. The least direct gap lies at the zone-boundary point k = (0, 0, 0.5). Here k is in the reciprocal axes of the conventional cell."]}, "run_times": {"relaxation_and_ground_state": ["The learned potential PET-MAD, first guess at the structure, which DFT may not use (28 atoms): 23 s on 4 vCPUs (AMD EPYC).", "r²SCAN+rVV10 single point (28 atoms, 40 k-points, spin-polarised): 9 s on 16 vCPUs (AMD EPYC).", "r²SCAN+rVV10 relaxation, 2 runs (28 atoms): 14 s (168 k-points, 2 steps) and 22 s (40 k-points, 14 steps) on 16 vCPUs (AMD EPYC).", "r²SCAN+rVV10 single point with band energies, 2 runs (28 atoms, 48 k-points): 7 s (bands at 52 k-points) and 11 s (bands at 154 k-points) on 16 vCPUs (AMD EPYC).", "Together these used 18 vCPU-minutes."]}}